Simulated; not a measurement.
{"formula": "TlUSe3", "space_group": "C2/m", "property": "orbital make-up of the electronic states", "method": {"name": "r²SCAN+rVV10, with Löwdin's projections of the states", "program": "our DFT code", "known_error": "In our tests on 61 crystals, our DFT code and VASP agreed within 0.05 eV on a centre and 1 point on a share nine times in ten, but another choice of orbitals often changes a share by 10 to 60% of itself, and typically moves a centre by 0.1 eV, or by 0.3 for an early metal's d and 0.7 for a metal's p."}, "notes": ["Our DFT code projects the states on free atoms' orbitals, made orthogonal by Löwdin's method, and our own script averages over energy, so counts and shares are approximate.", "A shell's centre is the mean energy of the middle 80% of its filled states, over all its element's atoms, and its marks are the means around their 10% and 90% points. Its count includes its share of the bonds, so a formally empty shell has one too.", "Energies are from the valence-band top, and states are counted down to −12 eV, or −17 for Tl 6s, Tl 6p, U 6d and Se 4p. A shell may have gaps between its marks, so its centre is a mean and needn't be a level. Weight in a distant band can pull a mark far out, and the centre too.", "In reality the 5f states of U are much changed by spin–orbit coupling and by correlation, which are left out, so their figures are only a rough guide.", "The shares of the highest filled and the lowest empty state are means over any states that are degenerate with them. Those within 0.3 eV can differ, since a flatter band nearby can outweigh that state.", "The rest of the states lies in shells that aren't named, such as most elements' outer s, or in no orbital, as between the atoms. Most metals' empty p shells aren't projected on, so their neighbours' counts and shares take in part of that weight.", "The d shell of U is wide enough to take in part of the neighbours' states, so its weight in the filled states can be too high.", "These states are calculated without spin–orbit coupling, which would split Se 4p and Tl 6p, and could mix or swap the make-up of the band edges.", "The remaining notes are on the crystal's structure and ground state.", "A partly filled 5f shell has several states in r²SCAN, and a calculation can end in one that is up to 0.1 eV per atom above the lowest, with another gap and another ranking of the magnetic orders.", "The ground state's moments on uranium are the spins alone, without the orbital moments that spin–orbit coupling brings. The real moments on uranium, and their order, may be quite different, or they may vanish.", "r²SCAN puts the filled 5f levels of uranium too high and the empty ones too low, so the real gap may be much wider than r²SCAN's.", "The ground state's band edges weren't searched for again with spin–orbit coupling, so its gap with that may be too wide. The ground state's two gaps alone don't show whether spin–orbit coupling has inverted the bands.", "With spin–orbit coupling a gap in r²SCAN+rVV10 is usually too narrow, unless the bands are inverted, so it needn't be nearer the real one than the gap without.", "r²SCAN+rVV10 can choose the wrong magnetic order, or give one to a crystal that really has none."], "structure": {"cell": {"a": 13.067, "b": 5.562, "c": 8.733, "beta": 102.12}, "sites": [["Tl", "4i", 0.1117, 0, 0.4134], ["U", "4i", 0.3684, 0, 0.0935], ["Se", "4i", 0.1553, 0, 0.9379], ["Se", "4i", 0.3385, 0, 0.3796], ["Se", "4i", 0.4205, 0, 0.8049]], "relaxed_in": "r²SCAN+rVV10", "starting_structure": "a calculated one from the Alexandria database"}, "values": {"filled_shells": {"Tl 6s": {"electrons_per_atom": 1.9, "centre_eV": -4.49, "lower_mark_eV": -5.7, "upper_mark_eV": -0.9}, "Tl 6p": {"electrons_per_atom": 0.9, "centre_eV": null, "lower_mark_eV": null, "upper_mark_eV": -1.1}, "U 6d": {"electrons_per_atom": 2.6, "centre_eV": null, "lower_mark_eV": null, "upper_mark_eV": -1.5}, "U 5f": {"electrons_per_atom": 2.8, "centre_eV": -1.15, "lower_mark_eV": -2.4, "upper_mark_eV": -0.6}, "Se 4p": {"electrons_per_atom": 4.3, "centre_eV": -2.18, "lower_mark_eV": -3.8, "upper_mark_eV": -0.9}}, "shares_within_0.3_eV_of_the_valence_band_top_percent": {"Se 4p": 60, "U 5f": 20, "Tl 6s": 14, "U 6d": 3, "Tl 6p": 2, "the rest": 1}, "shares_within_0.3_eV_of_the_conduction_band_bottom_percent": {"U 5f": 82, "Se 4p": 8, "U 6d": 7, "Tl 6p": 1, "the rest": 2}, "shares_of_the_highest_filled_state_percent": {"Se 4p": 57, "U 5f": 25, "Tl 6s": 14, "U 6d": 2, "Tl 6p": 1, "the rest": 1}, "shares_of_the_lowest_empty_state_percent": {"U 5f": 82, "U 6d": 10, "Se 4p": 5, "Tl 6p": 1, "the rest": 1}}, "ground_state": {"method": "r²SCAN+rVV10", "program": "our DFT code", "energy_above_hull_meV_per_atom": 121, "magnetic_order": "antiferromagnetic"}, "notes_on_the_results": {"notes": ["Part of Tl 6p lies far down, among the s bands, which pull its lower mark down to −12.0 eV, and can pull its centre too, which comes out at −3.72 eV, so neither is given as a value.", "Part of U 6d lies far down, among the s bands, which pull its lower mark down to −12.5 eV, and can pull its centre too, which comes out at −4.17 eV, so neither is given as a value."]}, "run_times": {"this_property": ["Our DFT code, r²SCAN+rVV10 single point with density of states (20 atoms, 108 k-points, 484-point k-mesh for the density of states, spin-polarised): 6.4 min on 16 vCPUs (Intel Xeon)."]}}